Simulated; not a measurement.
{"material": "amorphous Ho₂O₃ on Ge", "family": "amorphous insulators on silicon, germanium and other cubic channels", "design": {"channel": "Ge", "host": "Ho", "guest": null, "share": 0.3, "nitrogen": 0}, "what": "one periodic stack of amorphous Ho₂O₃ and Ge(001), with two interfaces", "formula": "Ho48Ge88O88", "method": "A stack is periodic, with two abrupt interfaces on Ge(001), and has no native oxide, interlayer, hydrogen or fixed charge. The insulator has just enough extra anions to take the electrons of the faces' cut bonds. The insulator was melted and quenched between the faces by the learned potential PET-MAD, with every mass set to 25 u, under restraints that keep the channel whole, its back bonds free of anions, the anions apart and the film unpolarised. Then r²SCAN relaxed it for up to about eight steps at one k-point, with the channel's inner planes held, and lined up the two sides by the potentials at their atoms. The insulator's edges are medians over 6 cells of the glass alone, which PET-MAD quenched and r²SCAN relaxed. They are from PBE0 with 1/ε∞ of exact exchange, in one snapshot of PET-MAD's zero-point and 300 K vibrations. The channel's edges are HSE06's at r²SCAN's lattice, with the valence edge raised as spin–orbit coupling raises r²SCAN's. The code is our DFT code, but for the channel's lattice and spin–orbit shift and the glass's ε∞, which are VASP's.", "check_against_measurements": {"summary": "This method failed its check, against internal photoemission from one group on 12 channels and photoemission from seven groups on silicon. Between channels, a change in the insulator's conduction edge over the channel's valence edge was 0.68 eV off (root mean square), where 0.5 was allowed and predicting no change gives 0.70. A change of insulator was 0.69 eV off for electrons, against 0.64, and 0.87 for holes, against 0.92. Without silica, both were about twice as far off as predicting no change. Against internal photoemission, the conduction edges of insulators other than silica lay 0.5 eV too low on silicon, on average, and 0.5 eV too high on germanium. Barriers for holes were 0.7 eV too high on average, and Al₂O₃'s and HfO₂'s on silicon 0.9 to 2.3 eV too high. Nine of the alloy channels weren't compared, SiGe among them. The channel's gap, which the barrier for electrons subtracts, is unchecked, as are the density, the permittivity and the bonds.", "properties": {}}, "known_limit": "Where our DFT code holds a lanthanide's 4f shell in the core, it uses pslibrary's PAW files with an added f projector. That projector was set by agreement with VASP, so a repeat in VASP isn't wholly independent.", "caveats": ["The potential feels no long-range field, and it sets where the ions near the interface end up, and so the interface's dipole. Melting eight pairs again in r²SCAN moved their mean barriers by up to 0.7 eV, and the standard errors leave that out.", "A stack has a gap if r²SCAN gives it over 0.3 eV at its one k-point. The others are averaged in, and the mean is unsound if they are the majority.", "The learned potential treated Ho as Y. DFT has Ho with its 4f shell in the core, so the edges leave out any 4f levels.", "By our own rule, a cell is partly crystallised if its cations' strongest Bragg peak is over half a perfect crystal's. Glassy ones have 0.15 to 0.4 of it, and some lie between.", "The hybrid's gaps of these glasses can miss those of real films by about 2 eV either way. Silica's is 9.9 eV against a measured 8.9 (Afanas'ev and Stesmans, 2000)."], "this_stack": {"electron_barrier_ev": 2.192, "hole_barrier_ev": 2.434, "r2scan_gap_at_one_k_point_ev": 0.865}, "mean_of_all_stacks": {"electron_barrier_ev": 2.266, "hole_barrier_ev": 2.36, "percent_with_a_gap": 90.0}, "partly_crystallised": false, "strongest_bragg_peak_of_the_cations": 0.359, "mean_atom_of_the_channel_faces": {"bonds_to_insulator_anions": 2.062, "bonds_to_insulator_cations": 0.0, "bonds_along_the_face": 0.0, "share_with_under_four_bonds": 0.0}, "largest_force_left_ev_angstrom": 0.117, "quench_ps": 13.8, "structure_from_learned_potential": {"lattice_angstrom": [[11.361, 0.0, 0.0], [0.0, 11.361, 0.0], [0.0, 0.0, 32.568]], "sites_fractional": [["Ge", 0.9782, 0.9698, 0.4455], ["Ge", 0.2768, 0.269, 0.4361], ["Ge", 0.017, 0.5243, 0.4361], ["Ge", 0.2278, 0.7384, 0.4289], ["Ge", 0.5217, 0.0329, 0.4399], ["Ge", 0.7294, 0.2374, 0.4326], ["Ge", 0.4825, 0.4797, 0.4439], ["Ge", 0.7676, 0.7652, 0.4295], ["Ge", 0.1267, 0.3744, 0.3953], ["Ge", 0.3853, 0.1337, 0.3919], ["Ge", 0.1113, 0.8794, 0.3915], ["Ge", 0.3811, 0.6221, 0.395], ["Ge", 0.6153, 0.378, 0.3927], ["Ge", 0.8794, 0.1191, 0.3973], ["Ge", 0.6217, 0.8852, 0.3939], ["Ge", 0.8815, 0.627, 0.3891], ["Ge", 0.0004, 0.2484, 0.3519], ["Ge", 0.2514, 0.0032, 0.3512], ["Ge", 0.0008, 0.7524, 0.3461], ["Ge", 0.2515, 0.5, 0.3505], ["Ge", 0.5022, 0.2533, 0.3468], ["Ge", 0.7529, 0.0024, 0.3501], ["Ge", 0.5012, 0.7518, 0.3508], ["Ge", 0.7482, 0.4992, 0.3499], ["Ge", 0.125, 0.125, 0.3052], ["Ge", 0.375, 0.375, 0.3052], ["Ge", 0.125, 0.625, 0.3052], ["Ge", 0.375, 0.875, 0.3052], ["Ge", 0.625, 0.125, 0.3052], ["Ge", 0.875, 0.375, 0.3052], ["Ge", 0.625, 0.625, 0.3052], ["Ge", 0.875, 0.875, 0.3052], ["Ge", 0.0, 0.0, 0.2616], ["Ge", 0.25, 0.25, 0.2616], ["Ge", 0.0, 0.5, 0.2616], ["Ge", 0.25, 0.75, 0.2616], ["Ge", 0.5, 0.0, 0.2616], ["Ge", 0.75, 0.25, 0.2616], ["Ge", 0.5, 0.5, 0.2616], ["Ge", 0.75, 0.75, 0.2616], ["Ge", 0.125, 0.375, 0.218], ["Ge", 0.375, 0.125, 0.218], ["Ge", 0.125, 0.875, 0.218], ["Ge", 0.375, 0.625, 0.218], ["Ge", 0.625, 0.375, 0.218], ["Ge", 0.875, 0.125, 0.218], ["Ge", 0.625, 0.875, 0.218], ["Ge", 0.875, 0.625, 0.218], ["Ge", 0.0, 0.25, 0.1744], ["Ge", 0.25, 0.0, 0.1744], ["Ge", 0.0, 0.75, 0.1744], ["Ge", 0.25, 0.5, 0.1744], ["Ge", 0.5, 0.25, 0.1744], ["Ge", 0.75, 0.0, 0.1744], ["Ge", 0.5, 0.75, 0.1744], ["Ge", 0.75, 0.5, 0.1744], ["Ge", 0.125, 0.125, 0.1308], ["Ge", 0.375, 0.375, 0.1308], ["Ge", 0.125, 0.625, 0.1308], ["Ge", 0.375, 0.875, 0.1308], ["Ge", 0.625, 0.125, 0.1308], ["Ge", 0.875, 0.375, 0.1308], ["Ge", 0.625, 0.625, 0.1308], ["Ge", 0.875, 0.875, 0.1308], ["Ge", 0.0106, 0.9902, 0.0881], ["Ge", 0.2529, 0.251, 0.0855], ["Ge", 0.0016, 0.5049, 0.0846], ["Ge", 0.2527, 0.7518, 0.0828], ["Ge", 0.4989, 0.0047, 0.085], ["Ge", 0.7465, 0.2544, 0.0874], ["Ge", 0.4968, 0.5086, 0.0873], ["Ge", 0.7628, 0.743, 0.0877], ["Ge", 0.1353, 0.3869, 0.0427], ["Ge", 0.3783, 0.1339, 0.0372], ["Ge", 0.1265, 0.8769, 0.0357], ["Ge", 0.3832, 0.6309, 0.0381], ["Ge", 0.6254, 0.389, 0.0448], ["Ge", 0.8851, 0.1241, 0.0525], ["Ge", 0.6484, 0.8845, 0.0502], ["Ge", 0.8936, 0.6392, 0.0366], ["Ge", 0.0132, 0.235, 0.0097], ["Ge", 0.2353, 0.0253, 0.9922], ["Ge", 0.9835, 0.7884, 0.9813], ["Ge", 0.2526, 0.501, 0.9883], ["Ge", 0.4813, 0.2964, 0.998], ["Ge", 0.7826, 0.9959, 0.0066], ["Ge", 0.5569, 0.7553, 0.0029], ["Ge", 0.7414, 0.5264, 0.0007], ["O", 0.3608, 0.8118, 0.7187], ["Ho", 0.1489, 0.5574, 0.5232], ["O", 0.2762, 0.8246, 0.4696], ["Ho", 0.5169, 0.2006, 0.7422], ["O", 0.0537, 0.4199, 0.7748], ["O", 0.7307, 0.3956, 0.5522], ["O", 0.859, 0.8668, 0.4601], ["Ho", 0.948, 0.7417, 0.6062], ["Ho", 0.4159, 0.4834, 0.5634], ["Ho", 0.119, 0.2617, 0.9255], ["O", 0.7953, 0.8262, 0.7899], ["Ho", 0.1518, 0.5991, 0.9001], ["O", 0.8939, 0.9599, 0.7256], ["Ho", 0.9681, 0.465, 0.7112], ["O", 0.8913, 0.8831, 0.567], ["Ho", 0.8645, 0.7533, 0.8469], ["Ho", 0.509, 0.6584, 0.6408], ["Ho", 0.3638, 0.7786, 0.9414], ["Ho", 0.6455, 0.4532, 0.698], ["O", 0.7894, 0.4111, 0.7404], ["O", 0.607, 0.0059, 0.6395], ["Ho", 0.5583, 0.2206, 0.6325], ["O", 0.3057, 0.2364, 0.9206], ["O", 0.6889, 0.1574, 0.7065], ["Ho", 0.1164, 0.223, 0.7502], ["Ho", 0.9356, 0.1443, 0.8573], ["Ho", 0.2961, 0.9231, 0.7726], ["O", 0.3059, 0.5561, 0.7634], ["O", 0.0398, 0.6158, 0.8423], ["O", 0.5521, 0.2718, 0.9509], ["Ho", 0.4688, 0.6746, 0.7502], ["O", 0.2188, 0.4187, 0.559], ["O", 0.6598, 0.614, 0.7486], ["O", 0.593, 0.8421, 0.5425], ["Ho", 0.6251, 0.2236, 0.8444], ["O", 0.7911, 0.5696, 0.8478], ["O", 0.2479, 0.6439, 0.9633], ["O", 0.5924, 0.1422, 0.5685], ["O", 0.2726, 0.9622, 0.9425], ["O", 0.009, 0.3212, 0.8743], ["O", 0.942, 0.0637, 0.6444], ["Ho", 0.0411, 0.9405, 0.68], ["Ho", 0.1208, 0.6243, 0.7766], ["Ho", 0.3781, 0.4077, 0.8064], ["O", 0.1677, 0.447, 0.9441], ["O", 0.0991, 0.6399, 0.5801], ["Ho", 0.7371, 0.217, 0.5367], ["Ho", 0.439, 0.779, 0.5072], ["O", 0.1848, 0.0807, 0.5606], ["Ho", 0.4547, 0.9458, 0.6817], ["O", 0.4613, 0.8164, 0.8008], ["O", 0.3047, 0.5067, 0.8637], ["O", 0.3915, 0.4197, 0.9773], ["O", 0.65, 0.6441, 0.9787], ["O", 0.7636, 0.1463, 0.8892], ["Ho", 0.0051, 0.0319, 0.5768], ["O", 0.1355, 0.8119, 0.7844], ["O", 0.8651, 0.8956, 0.9737], ["O", 0.2583, 0.7584, 0.8854], ["O", 0.4266, 0.3248, 0.5992], ["O", 0.7024, 0.6094, 0.6625], ["Ho", 0.618, 0.9282, 0.7804], ["Ho", 0.7686, 0.802, 0.5269], ["Ho", 0.9441, 0.4394, 0.8308], ["O", 0.8844, 0.8139, 0.664], ["Ho", 0.1396, 0.4781, 0.6214], ["O", 0.6371, 0.1304, 0.4598], ["O", 0.2362, 0.1762, 0.4748], ["O", 0.7156, 0.686, 0.4725], ["O", 0.1031, 0.8645, 0.6198], ["O", 0.1437, 0.027, 0.7363], ["O", 0.6629, 0.1121, 0.7898], ["O", 0.7658, 0.4656, 0.9514], ["O", 0.637, 0.87, 0.7153], ["O", 0.4259, 0.2602, 0.8502], ["Ho", 0.4219, 0.3837, 0.9066], ["O", 0.1546, 0.4789, 0.6888], ["O", 0.891, 0.1847, 0.5729], ["Ho", 0.3306, 0.4369, 0.706], ["O", 0.8207, 0.6397, 0.5572], ["O", 0.3637, 0.3848, 0.4594], ["O", 0.4926, 0.3195, 0.6901], ["O", 0.6109, 0.4052, 0.8823], ["O", 0.5443, 0.5166, 0.4915], ["Ho", 0.3616, 0.0973, 0.88], ["O", 0.7212, 0.3438, 0.6427], ["Ho", 0.406, 0.6813, 0.8484], ["O", 0.3074, 0.2936, 0.7536], ["Ho", 0.1287, 0.9169, 0.8824], ["O", 0.9371, 0.2685, 0.964], ["O", 0.978, 0.1434, 0.7908], ["O", 0.9621, 0.6425, 0.7384], ["Ho", 0.269, 0.2139, 0.5974], ["O", 0.321, 0.6442, 0.5333], ["O", 0.9433, 0.475, 0.6372], ["Ho", 0.7523, 0.5077, 0.6059], ["O", 0.4285, 0.8276, 0.6273], ["O", 0.3432, 0.8878, 0.5498], ["O", 0.0455, 0.9909, 0.4926], ["O", 0.5428, 0.0371, 0.8755], ["O", 0.1255, 0.1403, 0.9841], ["O", 0.7966, 0.3126, 0.8187], ["Ho", 0.2441, 0.006, 0.5034], ["O", 0.7281, 0.7853, 0.8907], ["Ho", 0.6674, 0.9563, 0.9152], ["Ho", 0.794, 0.7363, 0.7222], ["Ho", 0.7615, 0.9956, 0.6764], ["O", 0.7115, 0.0796, 0.9687], ["O", 0.5698, 0.5675, 0.5887], ["O", 0.3286, 0.586, 0.6193], ["Ho", 0.7473, 0.2659, 0.9412], ["O", 0.9695, 0.2627, 0.7085], ["O", 0.5565, 0.3422, 0.7841], ["O", 0.4494, 0.0259, 0.7463], ["O", 0.4874, 0.6563, 0.9062], ["O", 0.3894, 0.0937, 0.6342], ["Ho", 0.9922, 0.9457, 0.7805], ["O", 0.1367, 0.6238, 0.453], ["O", 0.1166, 0.2831, 0.6277], ["Ho", 0.6709, 0.5889, 0.9051], ["O", 0.5355, 0.8565, 0.9603], ["O", 0.0292, 0.7599, 0.9298], ["O", 0.7772, 0.3185, 0.4753], ["Ho", 0.8147, 0.2207, 0.7556], ["O", 0.2575, 0.9915, 0.8378], ["O", 0.4743, 0.5591, 0.6965], ["O", 0.0863, 0.0961, 0.8943], ["O", 0.4506, 0.9794, 0.483], ["O", 0.503, 0.5625, 0.8108], ["Ho", 0.6784, 0.4869, 0.7992], ["Ho", 0.7613, 0.5056, 0.502], ["Ho", 0.9245, 0.2622, 0.6376], ["O", 0.964, 0.508, 0.4866], ["Ho", 0.5045, 0.9737, 0.5826], ["Ho", 0.2624, 0.7628, 0.5947], ["O", 0.9611, 0.9314, 0.8487]]}, "structure_after_r2scan": {"lattice_angstrom": [[11.361, 0.0, 0.0], [0.0, 11.361, 0.0], [0.0, 0.0, 32.568]], "sites_fractional": [["Ge", 0.97, 0.9672, 0.4455], ["Ge", 0.2734, 0.2634, 0.437], ["Ge", 0.0101, 0.5213, 0.437], ["Ge", 0.2187, 0.7339, 0.4312], ["Ge", 0.5132, 0.0243, 0.4405], ["Ge", 0.7194, 0.2311, 0.4341], ["Ge", 0.4788, 0.4747, 0.4425], ["Ge", 0.7649, 0.761, 0.4308], ["Ge", 0.1221, 0.3713, 0.3971], ["Ge", 0.3809, 0.1302, 0.3922], ["Ge", 0.1071, 0.8752, 0.3924], ["Ge", 0.3754, 0.6215, 0.3965], ["Ge", 0.6118, 0.3724, 0.3925], ["Ge", 0.873, 0.1183, 0.3985], ["Ge", 0.6188, 0.8798, 0.3948], ["Ge", 0.8783, 0.6257, 0.3894], ["Ge", 0.9975, 0.2464, 0.3519], ["Ge", 0.2483, 0.9998, 0.3509], ["Ge", 0.9986, 0.7499, 0.3458], ["Ge", 0.2479, 0.4976, 0.3512], ["Ge", 0.4987, 0.2491, 0.3462], ["Ge", 0.75, 0.9994, 0.3505], ["Ge", 0.4978, 0.7488, 0.3508], ["Ge", 0.7459, 0.4962, 0.3496], ["Ge", 0.125, 0.125, 0.3052], ["Ge", 0.375, 0.375, 0.3052], ["Ge", 0.125, 0.625, 0.3052], ["Ge", 0.375, 0.875, 0.3052], ["Ge", 0.625, 0.125, 0.3052], ["Ge", 0.875, 0.375, 0.3052], ["Ge", 0.625, 0.625, 0.3052], ["Ge", 0.875, 0.875, 0.3052], ["Ge", 0.0, 0.0, 0.2616], ["Ge", 0.25, 0.25, 0.2616], ["Ge", 0.0, 0.5, 0.2616], ["Ge", 0.25, 0.75, 0.2616], ["Ge", 0.5, 0.0, 0.2616], ["Ge", 0.75, 0.25, 0.2616], ["Ge", 0.5, 0.5, 0.2616], ["Ge", 0.75, 0.75, 0.2616], ["Ge", 0.125, 0.375, 0.218], ["Ge", 0.375, 0.125, 0.218], ["Ge", 0.125, 0.875, 0.218], ["Ge", 0.375, 0.625, 0.218], ["Ge", 0.625, 0.375, 0.218], ["Ge", 0.875, 0.125, 0.218], ["Ge", 0.625, 0.875, 0.218], ["Ge", 0.875, 0.625, 0.218], ["Ge", 0.0, 0.25, 0.1744], ["Ge", 0.25, 0.0, 0.1744], ["Ge", 0.0, 0.75, 0.1744], ["Ge", 0.25, 0.5, 0.1744], ["Ge", 0.5, 0.25, 0.1744], ["Ge", 0.75, 0.0, 0.1744], ["Ge", 0.5, 0.75, 0.1744], ["Ge", 0.75, 0.5, 0.1744], ["Ge", 0.125, 0.125, 0.1308], ["Ge", 0.375, 0.375, 0.1308], ["Ge", 0.125, 0.625, 0.1308], ["Ge", 0.375, 0.875, 0.1308], ["Ge", 0.625, 0.125, 0.1308], ["Ge", 0.875, 0.375, 0.1308], ["Ge", 0.625, 0.625, 0.1308], ["Ge", 0.875, 0.875, 0.1308], ["Ge", 0.0083, 0.9904, 0.0882], ["Ge", 0.2495, 0.2492, 0.0853], ["Ge", 0.0001, 0.5029, 0.0847], ["Ge", 0.2529, 0.7491, 0.0832], ["Ge", 0.4974, 0.0032, 0.0853], ["Ge", 0.7456, 0.2529, 0.0879], ["Ge", 0.4964, 0.5077, 0.0872], ["Ge", 0.7597, 0.7436, 0.0875], ["Ge", 0.1248, 0.3776, 0.0416], ["Ge", 0.3701, 0.1258, 0.0371], ["Ge", 0.1223, 0.8716, 0.0366], ["Ge", 0.3723, 0.6195, 0.0375], ["Ge", 0.6202, 0.3814, 0.0445], ["Ge", 0.8745, 0.1163, 0.0519], ["Ge", 0.6388, 0.8775, 0.0486], ["Ge", 0.8838, 0.6305, 0.0363], ["Ge", 0.9996, 0.226, 0.0085], ["Ge", 0.2246, 0.0178, 0.9915], ["Ge", 0.9785, 0.779, 0.9847], ["Ge", 0.243, 0.485, 0.9876], ["Ge", 0.4738, 0.2855, 0.9998], ["Ge", 0.7738, 0.9873, 0.0054], ["Ge", 0.5446, 0.7448, 0.0022], ["Ge", 0.7311, 0.5174, 0.9994], ["O", 0.3508, 0.7895, 0.7187], ["Ho", 0.1287, 0.554, 0.5259], ["O", 0.2546, 0.8183, 0.4742], ["Ho", 0.4995, 0.1794, 0.7428], ["O", 0.0307, 0.3972, 0.7749], ["O", 0.7122, 0.3899, 0.5533], ["O", 0.8522, 0.8657, 0.4611], ["Ho", 0.9309, 0.738, 0.6083], ["Ho", 0.3856, 0.4737, 0.5703], ["Ho", 0.1016, 0.2448, 0.9243], ["O", 0.7771, 0.8103, 0.7861], ["Ho", 0.1395, 0.58, 0.9003], ["O", 0.8715, 0.9855, 0.7268], ["Ho", 0.9436, 0.4407, 0.7121], ["O", 0.8779, 0.8732, 0.5672], ["Ho", 0.8437, 0.7335, 0.8423], ["Ho", 0.4829, 0.6444, 0.645], ["Ho", 0.3512, 0.7648, 0.939], ["Ho", 0.6221, 0.4312, 0.6976], ["O", 0.7635, 0.3837, 0.7396], ["O", 0.585, 0.9931, 0.6402], ["Ho", 0.5351, 0.2037, 0.6344], ["O", 0.2883, 0.2157, 0.9204], ["O", 0.6631, 0.1396, 0.706], ["Ho", 0.0948, 0.2048, 0.7509], ["Ho", 0.9184, 0.1231, 0.8571], ["Ho", 0.2764, 0.8993, 0.7717], ["O", 0.2847, 0.535, 0.7654], ["O", 0.0226, 0.5933, 0.842], ["O", 0.5401, 0.2541, 0.9525], ["Ho", 0.4459, 0.6484, 0.7519], ["O", 0.1934, 0.4155, 0.5619], ["O", 0.6357, 0.5904, 0.7494], ["O", 0.5753, 0.8307, 0.5439], ["Ho", 0.6078, 0.1993, 0.8435], ["O", 0.7704, 0.5491, 0.8457], ["O", 0.2461, 0.624, 0.9602], ["O", 0.5697, 0.133, 0.5704], ["O", 0.2608, 0.9497, 0.9426], ["O", 0.9889, 0.2994, 0.8735], ["O", 0.9163, 0.0524, 0.6419], ["Ho", 0.0168, 0.9402, 0.6798], ["Ho", 0.0964, 0.6016, 0.7762], ["Ho", 0.3597, 0.3844, 0.8077], ["O", 0.1538, 0.4293, 0.9444], ["O", 0.0775, 0.6318, 0.5833], ["Ho", 0.7116, 0.2124, 0.5377], ["Ho", 0.4175, 0.7729, 0.5094], ["O", 0.1653, 0.071, 0.5621], ["Ho", 0.4371, 0.93, 0.6817], ["O", 0.441, 0.793, 0.8006], ["O", 0.2906, 0.4851, 0.8658], ["O", 0.3793, 0.4008, 0.9769], ["O", 0.6366, 0.6329, 0.9782], ["O", 0.7454, 0.1255, 0.8876], ["Ho", 0.983, 0.0278, 0.5751], ["O", 0.1131, 0.7898, 0.7801], ["O", 0.8623, 0.8856, 0.9757], ["O", 0.2426, 0.7394, 0.8845], ["O", 0.3985, 0.3109, 0.6035], ["O", 0.6818, 0.5956, 0.6658], ["Ho", 0.5957, 0.9066, 0.778], ["Ho", 0.7512, 0.7913, 0.5287], ["Ho", 0.9234, 0.4172, 0.8302], ["O", 0.8684, 0.8083, 0.6685], ["Ho", 0.1127, 0.465, 0.6235], ["O", 0.6257, 0.124, 0.4614], ["O", 0.2362, 0.1713, 0.4768], ["O", 0.719, 0.6794, 0.4741], ["O", 0.0848, 0.8549, 0.6225], ["O", 0.1252, 0.009, 0.7364], ["O", 0.6428, 0.0884, 0.7891], ["O", 0.753, 0.4557, 0.9501], ["O", 0.6214, 0.8532, 0.7139], ["O", 0.41, 0.2391, 0.8515], ["Ho", 0.4091, 0.3577, 0.9072], ["O", 0.1313, 0.46, 0.6907], ["O", 0.8657, 0.1763, 0.5727], ["Ho", 0.307, 0.4159, 0.7081], ["O", 0.7994, 0.634, 0.5615], ["O", 0.3624, 0.3788, 0.4591], ["O", 0.4704, 0.3, 0.6922], ["O", 0.6027, 0.3769, 0.8854], ["O", 0.5466, 0.5126, 0.4887], ["Ho", 0.3422, 0.077, 0.8795], ["O", 0.6962, 0.3302, 0.6429], ["Ho", 0.3878, 0.6576, 0.8482], ["O", 0.2839, 0.2762, 0.7556], ["Ho", 0.1102, 0.8972, 0.8815], ["O", 0.9219, 0.2552, 0.9626], ["O", 0.9643, 0.1238, 0.7922], ["O", 0.9312, 0.6147, 0.741], ["Ho", 0.2473, 0.1959, 0.6017], ["O", 0.3018, 0.6378, 0.5374], ["O", 0.92, 0.4567, 0.6398], ["Ho", 0.729, 0.4981, 0.6074], ["O", 0.4099, 0.8139, 0.6278], ["O", 0.3264, 0.8819, 0.5518], ["O", 0.0347, 0.9922, 0.4931], ["O", 0.5232, 0.0205, 0.8767], ["O", 0.1136, 0.1312, 0.9836], ["O", 0.7783, 0.2891, 0.8176], ["Ho", 0.2296, 0.002, 0.5047], ["O", 0.7164, 0.7692, 0.8884], ["Ho", 0.6525, 0.9411, 0.914], ["Ho", 0.7664, 0.7074, 0.7208], ["Ho", 0.7402, 0.9782, 0.6768], ["O", 0.704, 0.0651, 0.9659], ["O", 0.5447, 0.5499, 0.5947], ["O", 0.3056, 0.5763, 0.6224], ["Ho", 0.7293, 0.2554, 0.9374], ["O", 0.9502, 0.2422, 0.7086], ["O", 0.5348, 0.3166, 0.7865], ["O", 0.4306, 0.0044, 0.7468], ["O", 0.4768, 0.645, 0.9041], ["O", 0.3669, 0.0778, 0.6374], ["Ho", 0.973, 0.9291, 0.7787], ["O", 0.1295, 0.6181, 0.4551], ["O", 0.091, 0.2691, 0.6278], ["Ho", 0.6562, 0.572, 0.9031], ["O", 0.522, 0.8415, 0.9588], ["O", 0.0275, 0.7459, 0.9343], ["O", 0.762, 0.3112, 0.4777], ["Ho", 0.798, 0.1892, 0.7536], ["O", 0.2391, 0.9682, 0.8373], ["O", 0.451, 0.5356, 0.698], ["O", 0.0682, 0.0757, 0.8944], ["O", 0.4374, 0.9661, 0.4821], ["O", 0.4855, 0.5359, 0.812], ["Ho", 0.6599, 0.4597, 0.7977], ["Ho", 0.7491, 0.4965, 0.5023], ["Ho", 0.8989, 0.249, 0.6367], ["O", 0.9523, 0.5034, 0.4872], ["Ho", 0.4879, 0.9607, 0.5834], ["Ho", 0.2435, 0.7545, 0.5962], ["O", 0.9463, 0.9082, 0.8465]]}, "definitions": "The barrier for holes is the channel's valence edge less the insulator's, and that for electrons is the insulator's conduction edge less the channel's. By our own rule, the glass's valence edge passes over one filled level for every 20 anions, which in oxides usually puts it 0.2 to 0.7 eV under the highest, and with nitrogen can put it further. Its conduction edge passes over up to as many empty levels that are spread over fewer than ten atoms.", "run_times": ["r²SCAN and HSE06 on the channel's crystal in our DFT code (8 atoms): 44 s on 16 vCPUs (Intel Xeon).", "melt, quench and vibrations of the glass with PET-MAD, 6 runs (95 atoms): 888 to 1,069 s each on 4 vCPUs (Intel Xeon).", "r²SCAN relaxation of the glass in our DFT code, 6 runs (95 atoms): 86 to 418 s each on 16 vCPUs (AMD EPYC).", "levels of the glass in our DFT code, once with HSE06 and twice with dielectric-dependent PBE0, 6 runs (95 atoms): 182 to 625 s each on 16 vCPUs (AMD EPYC, Intel Xeon).", "melt and quench of the insulator on the channel with PET-MAD, 10 runs (224 atoms): 903 to 1,505 s each on 16 vCPUs (AMD EPYC, Intel Xeon).", "r²SCAN relaxation of the stack in our DFT code, 10 runs (224 atoms): 329 to 1,108 s each on 16 vCPUs (AMD EPYC, Intel Xeon)."]}